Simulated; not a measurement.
{"title": "On fluorinated rutile SnO₂(110), with 9.3 F per nm², one Sn atom takes 1 CH₃ in exchange for the surface's halide", "sort": "ligand exchange", "process": "A model of a step in thermal atomic layer etching. Materials and reagents are varied systematically, so this pair needn't be a known or workable etch.", "surface": "fluorinated rutile SnO₂(110), with 9.3 F per nm². The reacting atom is one of the top Sn atoms, chosen for its bonds to F. It starts with 5 O and 1 F as neighbours, of which 1 F is terminal.", "notation": "Each energy is that of its equation's right side less the left, so it's negative where energy is released. What isn't in square brackets is a gas.", "series": [{"series": "On fluorides and fluorinated surfaces, a metal atom takes 1 CH₃ in exchange for the surface's halide", "what_changes": "the surface", "here": "fluorinated rutile SnO₂(110), with 9.3 F per nm²"}, {"series": "On fluorinated rutile SnO₂(110), with 9.3 F per nm², one Sn atom takes 1 of an anionic ligand in exchange for the surface's halide", "what_changes": "the ligand", "here": "CH₃"}, {"series": "On fluorinated rutile SnO₂(110), with 9.3 F per nm², one Sn atom takes one CH₃ after another", "what_changes": "their number", "here": 1}], "method": {"slab": "The slab was cut from the bulk crystal, with 4 trilayers, of which the lowest 2 are held. Some of the top layer's O were each exchanged for two F, at places that were sought with the learned potential PET-MAD and ranked in r²SCAN+rVV10. Its back has the same ending, which is held too. For this record DFT relaxed all but the 78 held atoms of the slab's 156 (Sn₄₈O₈₄F₂₄), in a periodic cell of 11.71 by 11.71 Å at 70° (1.29 nm²) that is 35 Å high.", "dft": "Plane-wave PAW DFT in our DFT code, with a cutoff of 570 eV (around which the plane waves fade out), the Γ point alone, Gaussian smearing of 0.02 eV and a dipole correction. Each gas is one molecule in a box, at the same cutoff. Structures were converged on r²SCAN+rVV10's own forces, to 0.03 eV/Å unless a doubt says otherwise, by our optimiser, in which a learned potential only chooses the next point. Each energy is then a single point with a search for lower electronic states, magnetic ones included. The values in HSE06-D3(BJ), rev-vdW-DF2, RPBE and ωB97M-V are such single points on r²SCAN+rVV10's structures, and not those methods' own minima or saddles. RPBE has no dispersion term, so can put a state that dispersion binds, as it does a large adsorbed molecule, far too high.", "search": "Each changed surface was searched with the potential PET-MAD-S 1.6, learned from r²SCAN without spin, with D3(BJ) added, in 144 to 768 relaxations from random starts, short hot dynamics, ligands placed anew and hops of anions. Only forms in which every ligand is whole and bonded to the reacting atom, and no other metal atom has moved by over 1.6 Å, were counted. Those counts include a deeper search, from new starts and with more moves of anions, for the surface without its Sn atom and 4 F. The vacancy was also searched without the limit on moves, which gained 0.1 eV at most. Molecules' shapes and spins were searched with the learned potential OrbMol-v2. DFT relaxed the lowest one or few of each, and its own lowest is given. A lower form may exist."}, "known_errors": ["This sort missed our check against the temperatures at which chlorosilanes and TiCl₄ begin to etch fluoride powders, which tests only an order. Over 17 cases, the energy of an atom's whole removal from one flat face in r²SCAN+rVV10 put 28 of 38 like pairs (74%) in the measured order, where the mark was 75% and chance gives 50%. Those cases rest on seven slabs, and no other ligand or sort of surface was tested.", "A search with twice the effort and another seed led DFT to a form of one of the changed surfaces over 0.1 eV lower in 11 of 46 repeated cases (by up to 1.33 eV). Those repeats were made without any deeper search. On halides, slabs with 1.5 to 2.1 times the atoms changed 12 cases' energies by 0.076 eV on average (2.1% of their mean size), and by at most 0.22. VASP, on the same structures and where it found the same total moments, changed 26 cases' energies by 0.035 eV on average (1.3% of their mean size), and by at most 0.18. A finer k-mesh changed 24 cases' energies by 0.007 eV on average (0.2% of their mean size), and by at most 0.08.", "With two or more ligands on the atom, one search alone can miss a far lower form. ", "Molecules and crystals passed our check of the changes between like cases, against measured or tabulated enthalpies, which include the vibrations that these energies lack. r²SCAN+rVV10's mean errors, with their shares of the enthalpies' mean size, were 0.17 eV (5%) for 19 sublimations of halides, 0.10 eV (9%) for 13 gaseous dimers and adducts, 0.31 eV (33%) for 9 gas reactions that each exchange two to four F for Cl (half of it from InF₃ alone) and 0.33 eV (35%) for 4 reactions that form gaseous acetylacetonates. In the first two groups its values mostly lie above the enthalpies. On r²SCAN+rVV10's structures the four shares were 4, 8, 50 and 52% in HSE06-D3(BJ); 11, 10, 39 and 46% in rev-vdW-DF2; 43, 42, 41 and 53% in RPBE; 4, 5, 35 and 24% in ωB97M-V.", "Energies are electronic ones, extrapolated to no smearing, with no zero-point, thermal or entropy terms and no spin–orbit coupling. They hold for this slab and coverage, and the slab's size wasn't varied for this case.", "These are differences between minima. No barrier was calculated, nor any decomposition of the ligands, and each gas is the one written molecule, though some would condense or form larger ones."], "doubts": ["Binding on this face changes with the number of layers. On the bare slab, split water is bound about 0.1 eV (6%) more weakly than with five or six."], "values": [{"quantity": "energy to take up the last ligand from its acid", "definition": "[the starting surface] + CH₄ → [the surface with 1 CH₃ on its Sn atom and 1 F fewer] + HF", "eV": {"r²SCAN+rVV10": 0.56, "HSE06-D3(BJ)": 0.35, "rev-vdW-DF2": 0.38, "RPBE": 0.61, "ωB97M-V": 0.43}, "agreement": "The 4 methods with dispersion agree on the sign, and span 0.21 eV, or 38% of r²SCAN+rVV10's value. RPBE, without dispersion, has the same sign as r²SCAN+rVV10."}, {"quantity": "energy for the atom to leave with its ligands", "definition": "[the surface with 1 CH₃ on its Sn atom and 1 F fewer] → [the surface without its Sn atom and 4 F] + SnF₃(CH₃)", "eV": {"r²SCAN+rVV10": 5.71, "HSE06-D3(BJ)": 5.54, "rev-vdW-DF2": 4.52, "RPBE": 2.33, "ωB97M-V": 5.76}, "agreement": "The 4 methods with dispersion agree on the sign, and span 1.24 eV, or 22% of r²SCAN+rVV10's value. RPBE, without dispersion, has the same sign as r²SCAN+rVV10."}, {"quantity": "energy for the atom to leave as its plain halide", "definition": "[the starting surface] → [the surface without its Sn atom and 4 F] + SnF₄", "eV": {"r²SCAN+rVV10": 5.96, "HSE06-D3(BJ)": 5.73, "rev-vdW-DF2": 4.69, "RPBE": 2.67, "ωB97M-V": 5.98}, "agreement": "The 4 methods with dispersion agree on the sign, and span 1.29 eV, or 22% of r²SCAN+rVV10's value. RPBE, without dispersion, has the same sign as r²SCAN+rVV10."}, {"quantity": "energy of the whole removal from this site", "definition": "[the starting surface] + CH₄ → [the surface without its Sn atom and 4 F] + SnF₃(CH₃) + HF", "eV": {"r²SCAN+rVV10": 6.27, "HSE06-D3(BJ)": 5.89, "rev-vdW-DF2": 4.9, "RPBE": 2.94, "ωB97M-V": 6.19}, "agreement": "The 4 methods with dispersion agree on the sign, and span 1.37 eV, or 22% of r²SCAN+rVV10's value. RPBE, without dispersion, has the same sign as r²SCAN+rVV10."}, {"quantity": "energy to take up the last ligand from another reagent", "definition": "[the starting surface] + Al(CH₃)₃ → [the surface with 1 CH₃ on its Sn atom and 1 F fewer] + AlF(CH₃)₂", "eV": {"r²SCAN+rVV10": -1.61, "HSE06-D3(BJ)": -1.69, "rev-vdW-DF2": -1.72, "RPBE": -1.45, "ωB97M-V": -1.68}, "agreement": "The 4 methods with dispersion agree on the sign, and span 0.11 eV, or 7% of r²SCAN+rVV10's value. RPBE, without dispersion, has the same sign as r²SCAN+rVV10."}, {"quantity": "energy of the whole removal from this site by that reagent", "definition": "[the starting surface] + Al(CH₃)₃ → [the surface without its Sn atom and 4 F] + SnF₃(CH₃) + AlF(CH₃)₂", "eV": {"r²SCAN+rVV10": 4.1, "HSE06-D3(BJ)": 3.85, "rev-vdW-DF2": 2.8, "RPBE": 0.87, "ωB97M-V": 4.07}, "agreement": "The 4 methods with dispersion agree on the sign, and span 1.30 eV, or 32% of r²SCAN+rVV10's value. RPBE, without dispersion, has the same sign as r²SCAN+rVV10."}], "notes": ["In the search for the surface with 1 CH₃ on its Sn atom and 1 F fewer, the learned potential met a form 0.25 eV below its own lowest, in which a ligand broke up or bonded to another atom than a metal's, and which DFT didn't calculate. That form was passed over, so the state may be metastable."], "states": {"about": "All of these are r²SCAN+rVV10's, unless a key names another method. An atom's number is its place in the cell, and a bonded neighbour is any atom within about 1.3 times the sum of the covalent radii. A slab's gap and edges are those of the whole thin slab at its k-points, surface states and underside included, so they aren't the material's own. Where a molecule has no bound empty level, its LUMO is a state of its box. The dipole is the whole cell's, and is positive where its positive end is on top. Numbers differ from state to state. Positions are those of the reacting atom, its ligands and their bonded neighbours, or of the atoms around a vacancy, with the vacuum along +z.", "each": [{"state": "the starting surface", "formula": "Sn₄₈O₈₄F₂₄", "bonded_neighbours_Å": {"Sn139": "F151 1.90, O109 2.09, O123 2.09, O131 2.09, O127 2.09, O121 2.09"}, "bonds_that_tie_it_to_the_surface_Å": {"Sn139": [2.09, 2.09, 2.09, 2.09, 2.09]}, "bader_charges_e": {"Sn139": 2.65}, "gap_eV": {"r²SCAN+rVV10": 2.17, "HSE06-D3(BJ)": 3.29}, "band_edges_from_the_vacuum_eV": {"r²SCAN+rVV10": {"highest_filled": -9.93, "lowest_empty": -7.76}, "HSE06-D3(BJ)": {"highest_filled": -10.93, "lowest_empty": -7.64}}, "dipole_e_Å": -0.01, "positions_Å": "O109 7.16 0.92 16.07; O121 9.24 0.74 18.04; O123 6.62 -1.09 18.04; O127 5.08 1.10 18.04; O131 7.70 2.94 18.04; Sn139 7.16 0.92 18.15; F151 7.16 0.92 20.05"}, {"state": "the surface with 1 CH₃ on its Sn atom and 1 F fewer", "formula": "Sn₄₈CH₃O₈₄F₂₃", "bonded_neighbours_Å": {"Sn139": "C156 2.13, O123 2.13, O121 2.13, O131 2.14, O127 2.14, O109 2.15"}, "bonds_that_tie_it_to_the_surface_Å": {"Sn139": [2.13, 2.13, 2.14, 2.14, 2.15]}, "ligands'_bonds_to_metal_atoms_Å": ["CH₃: C156–Sn139 2.13"], "rise_from_its_starting_place_Å": 0.12, "bader_charges_e": {"Sn139": 2.31, "C156": -0.39, "sum over the ligands": -0.19}, "gap_eV": {"r²SCAN+rVV10": 1.61, "HSE06-D3(BJ)": 2.33}, "band_edges_from_the_vacuum_eV": {"r²SCAN+rVV10": {"highest_filled": -8.76, "lowest_empty": -7.14}, "HSE06-D3(BJ)": {"highest_filled": -9.35, "lowest_empty": -7.02}}, "dipole_e_Å": 0.42, "positions_Å": "O109 7.16 0.92 16.12; O121 9.28 0.74 18.03; O123 6.60 -1.13 18.03; O127 5.05 1.10 18.04; O131 7.72 2.97 18.04; Sn139 7.16 0.92 18.27; C156 7.16 0.92 20.40; H157 6.73 -0.02 20.74; H158 8.18 1.06 20.74; H159 6.54 1.76 20.72"}, {"state": "CH₄", "formula": "CH₄", "bonded_neighbours_Å": {"H1": "C2 1.09"}, "bader_charges_e": {"H1": -0.01, "C2": 0.02}}, {"state": "HF", "formula": "HF", "bonded_neighbours_Å": {"H1": "F2 0.92"}, "bader_charges_e": {"H1": 0.72, "F2": -0.72}}, {"state": "the surface without its Sn atom and 4 F", "formula": "Sn₄₇O₈₄F₂₀", "other_starts_relaxed_by_dft_lie_higher_by_eV": [0.21, 0.46], "bonded_neighbours_Å": {"O109": "Sn85 1.97, Sn90 1.98", "O121": "Sn135 1.94, Sn143 1.95", "O131": "Sn136 1.94, Sn143 1.95", "O123": "Sn139 1.95, Sn133 1.95", "O127": "Sn139 1.95, Sn134 1.95", "Sn139": "O123 1.95, O127 1.95, O110 2.01, O126 2.16, O129 2.16", "Sn143": "O131 1.95, O121 1.95, O111 2.01, O122 2.11, O132 2.11", "Sn133": "O123 1.95, O128 2.04, O117 2.05, O115 2.06, F144 2.09, F149 2.15"}, "gap_eV": {"r²SCAN+rVV10": 1.68, "HSE06-D3(BJ)": 2.74}, "dipole_e_Å": 1.01, "positions_Å": "O109 7.17 0.92 16.01; O121 9.44 0.78 18.42; O123 6.51 -1.29 18.44; O127 4.86 1.07 18.44; O131 7.81 3.11 18.42; Sn133 7.75 -2.73 18.02; Sn139 4.66 -0.83 18.03; Sn143 9.67 2.67 18.02"}, {"state": "SnF₃(CH₃)", "formula": "SnCH₃F₃", "bonded_neighbours_Å": {"Sn1": "F3 1.90, F4 1.90, F2 1.90, C5 2.11"}, "bader_charges_e": {"Sn1": 2.36, "F2": -0.72, "F3": -0.72, "F4": -0.72, "C5": -0.39}, "homo_lumo_gap_eV": {"r²SCAN+rVV10": 6.42, "HSE06-D3(BJ)": 7.45}, "positions_Å": "Sn1 8.26 8.00 8.64; F2 6.45 8.07 9.22; F3 9.13 6.94 9.97; F4 8.91 9.76 8.97; C5 8.53 7.31 6.67; H6 7.81 7.83 6.03; H7 9.55 7.55 6.36; H8 8.36 6.24 6.65"}, {"state": "SnF₄", "formula": "SnF₄", "bonded_neighbours_Å": {"Sn1": "F5 1.88, F4 1.88, F2 1.88, F3 1.88"}, "bader_charges_e": {"Sn1": 2.72, "F5": -0.68}}, {"state": "Al(CH₃)₃", "formula": "AlC₃H₉", "bonded_neighbours_Å": {"Al1": "C2 1.95, C10 1.95, C6 1.95"}, "bader_charges_e": {"Al1": 2.35, "C10": -0.75}}, {"state": "AlF(CH₃)₂", "formula": "AlC₂H₆F", "bonded_neighbours_Å": {"Al1": "F2 1.66, C3 1.94, C7 1.94"}, "bader_charges_e": {"Al1": 2.41, "F2": -0.89, "C7": -0.77}}]}, "run_times": ["r²SCAN+rVV10 relaxation in our DFT code, with the learned potential PET-MAD choosing the steps, 7 runs (151 to 159 atoms): 60 to 251 s each on 16 vCPUs (AMD EPYC, Intel Xeon).", "r²SCAN+rVV10 single point in our DFT code, with a search for lower electronic states, 7 runs (151 to 159 atoms): 98 to 175 s each on 16 vCPUs (AMD EPYC).", "search for low forms with the learned potential PET-MAD and D3(BJ), 5 runs (151 to 159 atoms): 804 to 5,797 s each on 16 vCPUs (AMD EPYC, Intel Xeon).", "search for low forms with the learned potential PET-MAD and D3(BJ) (156 atoms): 2,001 s on 32 vCPUs (Intel Xeon).", "rev-vdW-DF2 single point in our DFT code, with a search for lower electronic states, 4 runs (151 to 159 atoms): 67 to 197 s each on 16 vCPUs (AMD EPYC, Intel Xeon).", "RPBE single point in our DFT code, with a search for lower electronic states, 4 runs (151 to 159 atoms): 55 to 121 s each on 16 vCPUs (AMD EPYC, Intel Xeon).", "HSE06-D3(BJ) single point in our DFT code, with a search for lower electronic states, 2 runs (156 to 159 atoms): 15 to 18 s each on one H200.", "ωB97M-V single point in our DFT code, with a search for lower electronic states, 2 runs (156 to 159 atoms): 35 to 46 s each on one H200.", "search for a molecule's low forms with the learned potential OrbMol-v2, 6 runs (2 to 13 atoms): 12 to 21 s each on 8 vCPUs (AMD EPYC).", "r²SCAN+rVV10 relaxation of a molecule in our DFT code, with the learned potential OrbMol-v2 choosing the steps, 6 runs (2 to 13 atoms): 12 to 28 s each on 16 vCPUs (AMD EPYC, Intel Xeon).", "r²SCAN+rVV10 single point of a molecule in our DFT code, with a search for lower electronic states, 6 runs (2 to 13 atoms): 32 to 104 s each on 8 vCPUs (AMD EPYC, Intel Xeon).", "rev-vdW-DF2 single point of a molecule in our DFT code, with a search for lower electronic states, 6 runs (2 to 13 atoms): 18 to 90 s each on 8 vCPUs (AMD EPYC, Intel Xeon).", "RPBE single point of a molecule in our DFT code, with a search for lower electronic states, 6 runs (2 to 13 atoms): 9 to 46 s each on 8 vCPUs (AMD EPYC, Intel Xeon).", "HSE06-D3(BJ) single point of a molecule in our DFT code, with a search for lower electronic states, 4 runs (2 to 13 atoms): 19 to 41 s each on 8 vCPUs (AMD EPYC).", "ωB97M-V single point of a molecule in our DFT code, with a search for lower electronic states, 2 runs (2 to 5 atoms): 66 to 72 s each on 8 vCPUs (AMD EPYC).", "HSE06-D3(BJ) single point in our DFT code, with a search for lower electronic states, 2 runs (151 atoms): 732 to 964 s each on 16 vCPUs (AMD EPYC, Intel Xeon).", "ωB97M-V single point in our DFT code, with a search for lower electronic states, 2 runs (151 atoms): 1,204 to 1,850 s each on 16 vCPUs (AMD EPYC, Intel Xeon).", "HSE06-D3(BJ) single point of a molecule in our DFT code, with a search for lower electronic states (8 atoms): 27 s on 16 vCPUs (Intel Xeon).", "ωB97M-V single point of a molecule in our DFT code, with a search for lower electronic states (8 atoms): 145 s on 16 vCPUs (Intel Xeon).", "HSE06-D3(BJ) single point of a molecule in our DFT code, with a search for lower electronic states (5 atoms): 10 s on one H200.", "ωB97M-V single point of a molecule in our DFT code, with a search for lower electronic states, 3 runs (5 to 13 atoms): 13 to 19 s each on one H200.", "a run of our DFT code that needed more memory, 2 runs (10 to 13 atoms): 31 to 49 s each on 8 vCPUs (AMD EPYC)."]}